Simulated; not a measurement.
{"formula": "Ti5Mn4Ir", "space_group": "P4/mmm", "property": "electric field gradients and quadrupole couplings", "method": {"name": "r²SCAN", "program": "dft", "known_error": "These runs use the DFT code's usual PAW data, as the ground state did."}, "notes": ["The gradients are for atoms at rest. Vzz is the tensor's principal value of largest size. A coupling is the size of eQVzz/h, for the isotope's tabulated quadrupole moment Q (Stone, IAEA, INDC(NDS)-0833, 2021). A site's number counts its element's sites in the structure's order.", "Spin–orbit coupling is left out, which can move the gradients at and beside Ir. In our tests it moved some heavy elements' by next to nothing, and Bi's in Bi₂Se₃ by over half.", "The gradients are those of the magnetic state, whose order, uneven filling of the orbitals or slight distortion can give a site a gradient or an asymmetry that the structure's symmetry forbids. Where it makes a site's atoms differ, the largest is given. An NQR line leaves out the hyperfine field of that order, which would split it.", "The remaining notes are on the crystal's structure and ground state.", "r²SCAN can give a metal moments that are too large, or that the real one lacks, and can choose the wrong order."], "caution": "Some of these results are doubtful; see the notes after them.", "values": {"sites": {"Ti1": {"Vzz_1e21_V_per_m2": 0.67, "asymmetry": 0.0, "isotope": "49Ti", "quadrupole_coupling_size_MHz": 3.99, "highest_NQR_line_MHz": 0.854}, "Ti2": {"Vzz_1e21_V_per_m2": -0.27, "asymmetry": 0.0, "isotope": "49Ti", "quadrupole_coupling_size_MHz": 1.59, "highest_NQR_line_MHz": 0.342}, "Ti3": {"Vzz_1e21_V_per_m2": null}, "Mn1": {"Vzz_1e21_V_per_m2": -0.33, "asymmetry": 0.0, "isotope": "55Mn", "quadrupole_coupling_size_MHz": 2.67, "highest_NQR_line_MHz": 0.802}, "Mn2": {"Vzz_1e21_V_per_m2": 2.14, "asymmetry": 0.0, "isotope": "55Mn", "quadrupole_coupling_size_MHz": 17.1, "highest_NQR_line_MHz": 5.13}, "Ir": {"Vzz_1e21_V_per_m2": -10.6, "asymmetry": 0.0, "Vzz_axis": "along c", "isotope": "191Ir", "quadrupole_coupling_size_MHz": 209, "highest_NQR_line_MHz": 105}}}, "structure": {"cell": {"a": 3.011, "c": 15.172}, "sites": [["Ti", "1a", 0, 0, 0], ["Ti", "2g", 0, 0, 0.2035], ["Ti", "2g", 0, 0, 0.3926], ["Mn", "2h", 0.5, 0.5, 0.0994], ["Mn", "2h", 0.5, 0.5, 0.2992], ["Ir", "1d", 0.5, 0.5, 0.5]], "relaxed_in": "r²SCAN", "starting_structure": "a calculated one from the Alexandria database"}, "ground_state": {"method": "r²SCAN", "program": "dft", "energy_above_hull_meV_per_atom": 16, "magnetic_order": "antiferromagnetic", "kind_of_order_is_decided_in_this_method": false}, "notes_on_the_results": {"notes": ["In 10²¹ V/m², Vzz comes out as +0.04 (asymmetry 0.00) at Ti3. That isn't given as a value, since it changes much with the k-points.", "By Löwdin's projections in the DFT code, Ir's d orbitals hold 8.01 electrons, and dxy + dx²−y² − (dxz + dyz)/2 − dz² is +0.01, with z along the axis of Vzz. These counts move charge from anions to cations, so they compare only between sites with like neighbours, and to about 0.03 electron. A positive imbalance makes Vzz more positive, but uneven p orbitals, which aren't counted, often outweigh it.", "The gradient at Ir is less sure than the known error says.", "At Ti1, Ti2, Mn1 and Mn2, a coarser mesh of k-points may change the gradient by up to a quarter, or by 0.04 × 10²¹ V/m² where it is small.", "The remaining notes are on the crystal's structure and ground state.", "The magnetic order is undecided, since the lowest states are too close to rank with confidence."]}, "run_times": {"this_property": ["r²SCAN single point with electric field gradients (20 atoms, 900 k-points, spin-polarised): 3.2 min on 16 vCPUs (Intel Xeon).", "r²SCAN single point with electric field gradients on a coarser k-mesh as a check (20 atoms, 324 k-points, spin-polarised): 5.6 min on 4 vCPUs (Intel Xeon).", "r²SCAN single point (20 atoms, 338 k-points, spin-polarised): 87 s on 16 vCPUs (AMD EPYC).", "Together these used 97 vCPU-minutes."]}}